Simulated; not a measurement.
{"formula": "Li3Dy2HoSe6", "space_group": "C2/m", "property": "relaxed structure and formation energy", "method": {"name": "r²SCAN", "program": "our DFT code", "known_error": "On compounds of trivalent lanthanides with 4f in the core in our tests, it missed measured volumes by 1.5% and five formation enthalpies by 0.1 eV per atom on average. Its competing phases and elements may have used any of our builds. Put on one zero, their energies agreed within 0.13 meV per atom in nine of ten, but about one magnetic run in fifty ended in another state."}, "notes": ["A learned potential took the relaxation's first steps, and DFT finished it. No distortion of lower symmetry was looked for, except any that an order of spins or orbitals brings, so the crystal may be unstable against one.", "The hull is built from a list of measured and predicted phases of these elements, in the same method. Most of those were relaxed by a learned potential and then loosely by DFT, which in a few left the potential's cell as it was.", "A label such as Li1 counts that element's sites, in the structure's order.", "The formation energy is relative to bcc Li, hcp Dy (taken without spin, though weak 5d moments would lower that metal by about 20 meV per atom in r²SCAN with 4f frozen), hcp Ho (taken without spin, though weak 5d moments would lower that metal by about 20 meV per atom in r²SCAN with 4f frozen) and trigonal Se.", "Our list of phases has no other structure of this formula, so none was compared.", "Dy and Ho are calculated as trivalent, with their 4f electrons held in the core, so those moments and levels are left out. Their PAW files are pslibrary's, regenerated with an added f projector that was set by agreement with VASP.", "Holding 4f in the core leaves false steps in formation energy from one lanthanide to the next. The energy above the hull mostly cancels these steps. A frozen 4f shell overstates the lanthanides' contraction. In our r²SCAN tests against measured cells, insulators' volumes were typically 2% too large with Pr or Nd and 1 to 2% too small with Dy to Tm, against 0.5% too large with Y, La or Lu.", "The gap in r²SCAN is typically 20 to 30% too narrow, by our tests."], "values": {"formation_energy_eV_per_atom": -1.963, "energy_above_hull_meV_per_atom": 0, "band_gap_eV": 1.97, "gap_is_direct": false, "least_direct_gap_eV": 2.53, "density_g_per_cm3": 5.92, "volume_Å3_per_atom": 23.0, "magnetic_order_without_4f_moments": "none", "dimensions_of_bonding": 3, "is_polar": false, "nearest_neighbours_Å": {"Li–Se": 2.83, "Ho–Se": 2.84, "Dy–Se": 2.85}, "neighbours": {"Li1": "6 Se (4 at 2.84 and 2 at 2.85 Å) [LiSe₆ octahedron]", "Li2": "6 Se (2 at 2.83, 2 at 2.84 and 2 at 2.85 Å) [LiSe₆ octahedron]", "Dy": "6 Se at 2.85 Å [DySe₆ octahedron]", "Ho": "6 Se at 2.84 Å [HoSe₆ octahedron]", "Se1": "3 Li (2 at 2.83 and 1 at 2.85 Å), 1 Ho at 2.84 Å and 2 Dy at 2.85 Å", "Se2": "3 Li (2 at 2.84 and 1 at 2.85 Å), 1 Ho at 2.84 Å and 2 Dy at 2.85 Å"}, "shortest_distances_of_other_pairs_Å": {"Li–Ho": 3.99, "Li–Dy": 4.0}, "lowest_mixture_of_other_formulas": [{"formula": "LiDySe2", "space_group": "R-3m", "share_of_atoms": 0.667, "formation_energy_eV_per_atom": -1.963, "structure_is_from": "the Materials Project"}, {"formula": "LiHoSe2", "space_group": "R-3m", "share_of_atoms": 0.333, "formation_energy_eV_per_atom": -1.963, "structure_is_from": "the Materials Project"}], "energy_above_that_mixture_meV_per_atom": 0}, "structure": {"cell": {"a": 7.011, "b": 12.142, "c": 6.894, "beta": 109.82}, "sites": [["Li", "2a", 0, 0, 0], ["Li", "4g", 0, 0.334, 0], ["Dy", "4h", 0, 0.1667, 0.5], ["Ho", "2d", 0, 0.5, 0.5], ["Se", "4i", 0.2514, 0, 0.7508], ["Se", "8j", 0.2501, 0.1661, 0.2489]], "relaxed_in": "r²SCAN", "before_relaxation": {"source": "a calculated one from the Alexandria database", "space_group": "C2/m", "cell": {"a": 7.039, "b": 12.192, "c": 6.907, "beta": 109.87}, "sites": [["Li", "2a", 0, 0, 0], ["Li", "4g", 0, 0.3333, 0], ["Dy", "4h", 0, 0.1667, 0.5], ["Ho", "2d", 0, 0.5, 0.5], ["Se", "4i", 0.252, 0, 0.7527], ["Se", "8j", 0.2495, 0.1662, 0.2471]]}}, "notes_on_the_results": {"notes": ["Through its 6 Se, each Li shares edges with 6 Li, 4 Dy and 2 Ho, and corners with 4 Dy and 2 Ho. Through its 6 Se, Dy shares edges with 6 Li, 3 Dy and 3 Ho, and corners with 6 Li. Through its 6 Se, Ho shares edges with 6 Li and 6 Dy, and corners with 6 Li.", "No moments survive from a start with parallel spins.", "The band gap is indirect, from a point near k = (0.12, 0.15, −0.03) to the zone-boundary point k = (0, 1, 0). The least direct gap lies at a point near k = (0.01, 0.75, 0). Here k is in the reciprocal axes of the conventional cell."]}, "run_times": {"relaxation_and_ground_state": ["The learned potential PET-OMat, first guess at the structure, which DFT may not use (12 atoms): 9 s on 4 vCPUs (Intel Xeon).", "Our DFT code, r²SCAN single point, 2 runs (12 atoms): 45 s (36 k-points, spin-polarised) and 53 s (135 k-points) on 4 vCPUs (Intel Xeon).", "Our DFT code, r²SCAN relaxation (12 atoms, 36 k-points, 5 steps): 43 s on 4 vCPUs (Intel Xeon).", "Our DFT code, r²SCAN single point with band energies (12 atoms, 36 k-points, bands at 65 k-points): 7 s on 16 vCPUs (Intel Xeon).", "Our DFT code, r²SCAN single point with band energies, 3 runs (12 atoms, 36 k-points): from 26 s (bands at 15 k-points) to 35 s (bands at 32 k-points) on 4 vCPUs (Intel Xeon), summing to 95 s.", "Together these used 18 vCPU-minutes."]}}